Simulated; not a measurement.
{"formula": "La2Ir4InAs3", "space_group": "P-4m2", "property": "orbital make-up of the electronic states", "method": {"name": "r²SCAN, with Löwdin's projections of the states", "program": "our DFT code", "known_error": "In our tests on 61 crystals, our DFT code and VASP agreed within 0.05 eV on a centre and 1 point on a share nine times in ten, but another choice of orbitals often changes a share by 10 to 60% of itself, and typically moves a centre by 0.1 eV, or by 0.3 for an early metal's d and 0.7 for a metal's p."}, "notes": ["Our DFT code projects the states on free atoms' orbitals, made orthogonal by Löwdin's method, and our own script averages over energy, so counts and shares are approximate.", "A shell's centre is the mean energy of the middle 80% of its filled states, over all its element's atoms, and its marks are the means around their 10% and 90% points. Its count includes its share of the bonds, so a formally empty shell has one too.", "Energies are from the Fermi level, and states are counted down to −12 eV, or −17 for La 5d, In 5s, In 5p, As 4s and As 4p. A shell may have gaps between its marks, so its centre is a mean and needn't be a level. Weight in a distant band can pull a mark far out, and the centre too.", "Densities of states are of both spins, and are converged to about 5%, except beside narrow peaks and in dips. Those at the Fermi level are averaged over about 0.1 eV, so beside a steep edge they take in its tail.", "The rest of the states lies in shells that aren't named, such as most elements' outer s, or in no orbital, as between the atoms. Most metals' empty p shells aren't projected on, so their neighbours' counts and shares take in part of that weight.", "The d shell of La is wide enough to take in part of the neighbours' states, so its weight in the filled states and at the Fermi level can be too high.", "The f shell of La is empty in the free atom, so its count is mixed in from other states, and its weight in the filled states and at the Fermi level depends much on the projection.", "These states are calculated without spin–orbit coupling, which would split In 5p and Ir 5d."], "values": {"filled_shells": {"La 5d": {"electrons_per_atom": 2.2, "centre_eV": -3.01, "lower_mark_eV": -8.4, "upper_mark_eV": -0.5}, "La 4f": {"electrons_per_atom": 0.2, "centre_eV": -2.01, "lower_mark_eV": -4.9, "upper_mark_eV": -0.3}, "Ir 5d": {"electrons_per_atom": 8.0, "centre_eV": -3.0, "lower_mark_eV": -5.5, "upper_mark_eV": -1.3}, "In 5s": {"electrons_per_atom": 1.1, "centre_eV": -6.25, "lower_mark_eV": -9.2, "upper_mark_eV": -1.5}, "In 5p": {"electrons_per_atom": 1.9, "centre_eV": null, "lower_mark_eV": null, "upper_mark_eV": -0.6}, "As 4s": {"electrons_per_atom": 1.5, "centre_eV": -12.22, "lower_mark_eV": -13.1, "upper_mark_eV": -6.0}, "As 4p": {"electrons_per_atom": 3.4, "centre_eV": -4.91, "lower_mark_eV": -7.1, "upper_mark_eV": -1.3}}, "states_at_the_fermi_level_per_eV_per_atom": 0.49, "mean_states_per_eV_per_atom_in_ranges_from_the_fermi_level": {"−1.5 to 0 eV": 0.53, "−0.3 to 0 eV": 0.42, "0 to 0.3 eV": 0.53, "0 to 1.5 eV": 0.48}, "shares_at_the_fermi_level_percent": {"Ir 5d": 35, "La 5d": 24, "As 4p": 17, "In 5p": 8, "La 4f": 4, "In 5s": 2, "As 4s": 2, "the rest": 7}, "states_at_the_fermi_level_per_eV_per_atom_of_its_element": {"La 5d": 0.6, "La 4f": 0.095, "Ir 5d": 0.44, "In 5s": 0.12, "In 5p": 0.39, "As 4s": 0.037, "As 4p": 0.28}}, "structure": {"cell": {"a": 4.186, "c": 11.022}, "sites": [["La", "2g", 0, 0.5, 0.2432], ["Ir", "1a", 0, 0, 0], ["Ir", "1b", 0.5, 0.5, 0], ["Ir", "2g", 0, 0.5, 0.6549], ["In", "1c", 0.5, 0.5, 0.5], ["As", "1d", 0, 0, 0.5], ["As", "2g", 0, 0.5, 0.872]], "relaxed_in": "r²SCAN", "starting_structure": "a calculated one from the Alexandria database"}, "ground_state": {"method": "r²SCAN", "program": "our DFT code", "energy_above_hull_meV_per_atom": 78, "magnetic_order": "none"}, "notes_on_the_results": {"notes": ["Part of In 5p lies far down, among the s bands, which pull its lower mark down to −11.0 eV, and can pull its centre too, which comes out at −4.16 eV, so neither is given as a value.", "Within 1.5 eV of the Fermi level the density of states, per eV and atom and averaged over about 0.1 eV, is highest (0.78) at −0.90 eV. Within 1.5 eV of the Fermi level it is lowest (0.32) at +1.35 eV."]}, "run_times": {"this_property": ["Our DFT code, r²SCAN single point with density of states (10 atoms, 324 k-points, 1,536-point k-mesh for the density of states): 43 s on 16 vCPUs (AMD EPYC)."]}}